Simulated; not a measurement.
{"material": "PdSn on β-Ga₂O₃(100)", "family": "contacts to zinc oxide and gallium oxide", "design": {"semiconductor": "beta-Ga2O3", "face": "(100)", "contact": "PdSn"}, "name": "PdSn on β-Ga₂O₃(100)", "semiconductor": "beta-Ga2O3", "semiconductor_face": "(100)", "contact": "PdSn", "contact_structure": "relaxed from COD 9008938", "contact_space_group": "Pnma", "spin": "none, so any magnetic order is left out", "terminating_element": null, "segregated_element": null, "method": "Periodic cells of alternating semiconductor and contact, each with two interfaces and its own orientation of the contact, which takes the strain. The learned potential PET-MAD chose each cell's endings and arrangement. The DFT code then relaxed all but the semiconductor's middle in r²SCAN (PAW, 480 eV). A barrier joins r²SCAN's Fermi level to the bulk's HSE06 band edges through the electrostatic potential in that middle. It and the interface energy are means of the cell's two interfaces. The interface energy is against the bulk semiconductor and the strained contact, whose strain energy is the learned potential's, at the chemical potentials given, which are in the middle of any range that is left free, and against the pure element for any added atoms. That with no reservoir has each cell at the potentials that favour it least, of those that the two crystals allow. A relaxation has settled once its forces are under 0.12 eV/Å and the next step promises under 0.03 eV, or once they are under 0.35 eV/Å and two steps have gained under 0.03 eV.", "check_against_measurements": {"summary": "This method failed its comparison with measurements on such contacts. Against published electron barriers of 28 contacts on ZnO and β-Ga₂O₃, it was 0.57 eV off (root mean square), and 0.28 eV too low on average. The difference between two contacts was 0.75 eV off, which is worse than the 0.25 eV of predicting none, as it makes barriers vary with the metal far more than measured ones do. Compounds and interface energies are unchecked. That comparison came before the search was made to favour stoichiometric faces, and a rerun of most of its cases was still worse than predicting none. The calculated gaps of ZnO and β-Ga₂O₃ are only 2.50 and 4.19 eV, against a measured 3.35 (as quoted in Allen's thesis, University of Canterbury, 2008) and 4.88 (as quoted by Mock et al., Physical Review B 96, 245205, 2017), so hole barriers are probably too low. So these values are this method's, and aren't known to be a real contact's.", "properties": {}}, "notes": ["every interface is clean and at 0 K; the search lets the outer 3 to 4 Å of each crystal mix, which for a reactive metal can take up most or all of the contact, as that may be only 11 Å thick", "the search is short and can miss the lowest arrangement, and the barriers have no image lowering or band bending", "the k-mesh is shifted to leave out the zone's centre, so states at a band's very edge aren't sampled; a negative barrier means that the Fermi level lies in the band, and its size is rough", "in choosing the cells, any more or less O than a stoichiometric face has was priced at whichever end of the semiconductor's range of chemical potentials favours it least"], "caution": "Some of these results are doubtful; see the notes after them.", "electron_barrier_eV": 0.52, "hole_barrier_eV": 3.66, "hse06_band_gap_eV": 4.19, "interface_energy_J_per_m2": 1.59, "interface_energy_with_no_reservoir_J_per_m2": 1.69, "values_are": "means over the cells", "cells_without_a_result": 0, "barrier_standard_error_eV": 0.14, "barrier_standard_error_is": "from the 0.27 eV by which such a contact's cells usually scatter", "chemical_potentials_against_the_elements_eV": {"Ga": -2.61, "O": -1.74, "Pd": -0.57, "Sn": -0.57}, "cells": [{"contact_face": "(001)", "contact_strains_percent": [-0.9, -1.4], "area_angstrom2": 70.6, "formula": "Ga64O96Pd24Sn24", "electron_barrier_eV": 0.38, "hole_barrier_eV": 3.81, "interface_energy_J_per_m2": 1.62, "k_mesh": [4, 2, 1], "largest_force_eV_per_angstrom": 0.078, "relaxation_settled": true, "thickest_mixed_layer_angstrom": 0.0, "contact_atoms": 48, "contact_atoms_over_3.6_angstrom_from_the_semiconductors": 38, "structure_from_the_learned_potential": {"lattice_angstrom": [[6.077, 0.0, 0.0], [0.0, 11.616, 0.0], [-0.293, 2.27, 38.604]], "species": ["Sn", "Sn", "Sn", "Sn", "Sn", "Sn", "Pd", "Pd", "Pd", "Pd", "Pd", "Pd", "Sn", "Sn", "Sn", "O", "O", "O", "O", "O", "O", "O", "O", "Ga", "Ga", "Ga", "Ga", "Ga", "Ga", "Ga", "Ga", "O", "O", "O", "O", "O", "O", "O", "O", "Ga", "Ga", "Ga", "Ga", "Ga", "Ga", "Ga", "Ga", "O", "O", "O", "O", "O", "O", "O", "O", "O", "O", "O", "O", "O", "O", "O", "O", "Ga", "Ga", "Ga", "Ga", "Ga", "Ga", "Ga", "Ga", "O", "O", "O", "O", "O", "O", "O", "O", "Ga", "Ga", "Ga", "Ga", "Ga", "Ga", "Ga", "Ga", "O", "O", "O", "O", "O", "O", "O", "O", "O", "O", "O", "O", "O", "O", "O", "O", "Ga", "Ga", "Ga", "Ga", "Ga", "Ga", "Ga", "Ga", "O", "O", "O", "O", "O", "O", "O", "O", "Ga", "Ga", "Ga", "Ga", "Ga", "Ga", "Ga", "Ga", "O", "O", "O", "O", "O", "O", "O", "O", "O", "O", "O", "O", "O", "O", "O", "O", "Ga", "Ga", "Ga", "Ga", "Ga", "Ga", "Ga", "Ga", "O", "O", "O", "O", "O", "O", "O", "O", "Ga", "Ga", "Ga", "Ga", "Ga", "Ga", "Ga", "Ga", "O", "O", "O", "O", "O", "O", "O", "O", "Sn", "Sn", "Sn", "Pd", "Pd", "Pd", "Pd", "Pd", "Pd", "Sn", "Sn", "Sn", "Sn", "Sn", "Sn", "Pd", "Pd", "Pd", "Pd", "Pd", "Pd", "Sn", "Sn", "Sn", "Sn", "Sn", "Sn", "Pd", "Pd", "Pd", "Pd", "Pd", "Pd"], "cartesian_positions_angstrom": [[5.801, 5.838, -16.698], [5.79, 1.975, -16.581], [5.776, 9.727, -16.605], [2.046, 3.894, -15.436], [2.052, 7.792, -15.429], [2.01, 0.041, -15.285], [3.821, 5.835, -14.943], [3.836, 1.981, -14.805], [3.835, 9.717, -14.814], [0.766, 5.842, -14.161], [0.731, 9.626, -14.029], [0.746, 2.064, -14.003], [5.014, 7.688, -13.506], [5.023, 3.998, -13.494], [5.131, 0.041, -13.513], [4.547, 7.482, -11.111], [1.528, 1.652, -11.041], [4.544, 4.21, -11.089], [1.529, 7.501, -11.027], [1.529, 10.041, -11.017], [4.545, 1.669, -10.976], [1.529, 4.191, -11.0], [4.543, 10.021, -10.946], [0.03, 2.894, -10.747], [0.031, 8.796, -10.745], [3.013, 2.908, -10.731], [3.012, 8.779, -10.729], [1.524, 5.851, -10.118], [4.557, 5.85, -10.114], [1.521, 0.044, -10.08], [4.551, 0.044, -10.016], [6.071, 5.867, -9.088], [3.049, 5.867, -9.081], [0.014, 0.062, -9.03], [3.019, 0.062, -9.019], [-0.001, 2.917, -8.866], [-0.0, 8.709, -8.866], [3.042, 2.919, -8.856], [3.04, 8.707, -8.855], [1.518, 2.944, -7.812], [4.561, 8.754, -7.81], [4.561, 2.941, -7.808], [1.518, 8.75, -7.811], [6.076, 5.77, -7.066], [3.041, 5.769, -7.065], [0.004, 11.573, -7.044], [3.033, 11.571, -7.041], [1.52, 4.577, -7.024], [4.558, 10.377, -7.002], [4.56, 4.571, -7.013], [1.518, 10.366, -6.986], [4.56, 7.151, -6.904], [1.519, 7.147, -6.907], [4.559, 1.342, -6.894], [1.518, 1.346, -6.892], [0.002, 5.962, -5.073], [-0.001, 0.155, -5.065], [3.039, 5.962, -5.074], [3.04, 0.155, -5.066], [0.0, 8.578, -4.931], [0.0, 2.77, -4.931], [3.038, 8.578, -4.931], [3.038, 2.77, -4.931], [1.519, 7.369, -4.864], [1.519, 1.561, -4.864], [4.557, 7.369, -4.864], [4.557, 1.561, -4.864], [0.0, 4.38, -4.054], [0.0, 10.188, -4.054], [3.038, 4.38, -4.054], [3.038, 10.188, -4.054], [1.519, 4.423, -3.02], [1.519, 10.231, -3.02], [4.557, 4.423, -3.02], [4.557, 10.231, -3.02], [1.519, 7.234, -2.931], [1.519, 1.426, -2.931], [4.557, 7.234, -2.931], [4.557, 1.426, -2.931], [3.038, 7.276, -1.897], [3.038, 1.469, -1.897], [0.0, 7.276, -1.897], [0.0, 1.469, -1.897], [1.519, 4.288, -1.087], [1.519, 10.096, -1.087], [4.557, 4.288, -1.087], [4.557, 10.096, -1.087], [3.038, 3.079, -1.02], [3.038, 8.886, -1.02], [0.0, 3.079, -1.02], [0.0, 8.886, -1.02], [3.038, 5.69, -0.913], [3.038, 11.498, -0.913], [0.0, 5.69, -0.913], [0.0, 11.498, -0.913], [1.519, 4.504, 0.913], [1.519, 10.312, 0.913], [4.557, 4.504, 0.913], [4.557, 10.312, 0.913], [1.519, 7.116, 1.02], [1.519, 1.308, 1.02], [4.557, 7.116, 1.02], [4.557, 1.308, 1.02], [3.038, 5.907, 1.087], [3.038, 0.099, 1.087], [0.0, 5.907, 1.087], [0.0, 0.099, 1.087], [1.519, 2.918, 1.897], [1.519, 8.726, 1.897], [4.557, 2.918, 1.897], [4.557, 8.726, 1.897], [3.038, 2.961, 2.931], [3.038, 8.769, 2.931], [0.0, 2.961, 2.931], [0.0, 8.769, 2.931], [3.038, 5.772, 3.02], [3.038, 11.58, 3.02], [0.0, 5.772, 3.02], [0.0, 11.58, 3.02], [4.557, 5.814, 4.054], [4.557, 0.006, 4.054], [1.519, 5.814, 4.054], [1.519, 0.006, 4.054], [3.038, 2.826, 4.864], [3.038, 8.634, 4.864], [0.0, 2.826, 4.864], [0.0, 8.634, 4.864], [4.557, 1.616, 4.931], [4.557, 7.424, 4.931], [1.519, 1.616, 4.931], [1.519, 7.424, 4.931], [4.558, 4.231, 5.066], [4.557, 10.041, 5.075], [1.52, 4.231, 5.066], [1.519, 10.041, 5.074], [6.078, 3.038, 6.894], [3.037, 3.041, 6.895], [3.036, 8.853, 6.902], [6.078, 8.856, 6.905], [6.078, 5.634, 6.989], [3.037, 5.625, 7.006], [3.035, 11.43, 7.014], [6.076, 11.426, 7.025], [4.561, 4.43, 7.042], [1.515, 4.428, 7.044], [4.554, 10.234, 7.065], [1.518, 10.233, 7.066], [0.003, 7.253, 7.808], [3.035, 1.444, 7.81], [3.038, 7.25, 7.81], [6.078, 1.442, 7.816], [4.558, 7.292, 8.853], [4.553, 1.463, 8.859], [1.52, 7.289, 8.862], [1.521, 1.465, 8.87], [4.575, 4.318, 9.02], [1.505, 4.318, 9.031], [4.547, 10.134, 9.079], [1.524, 10.133, 9.087], [3.045, 4.346, 10.021], [3.038, 10.146, 10.113], [6.075, 4.345, 10.081], [6.071, 10.151, 10.118], [4.579, 7.225, 10.728], [4.581, 1.477, 10.735], [1.49, 7.211, 10.74], [1.486, 1.492, 10.751], [3.052, 5.982, 10.946], [6.066, 0.195, 11.004], [3.048, 2.719, 10.986], [6.068, 5.963, 11.02], [6.066, 8.501, 11.024], [3.05, 0.169, 11.092], [3.046, 8.515, 11.101], [6.065, 2.732, 11.04], [2.445, 4.226, 13.507], [2.577, 0.306, 13.484], [2.547, 8.226, 13.522], [0.754, 2.204, 14.026], [0.766, 6.261, 14.022], [0.734, 10.097, 14.172], [3.734, 6.181, 14.809], [3.73, 2.313, 14.836], [3.744, 10.076, 14.956], [5.567, 4.244, 15.293], [5.524, 8.118, 15.411], [5.519, 0.401, 15.465], [1.792, 6.175, 16.595], [1.776, 2.319, 16.607], [1.768, 10.068, 16.711], [3.646, 4.231, 17.21], [3.61, 8.113, 17.282], [3.603, 0.405, 17.316], [0.549, 4.251, 18.003], [0.539, 8.086, 18.047], [0.542, 0.416, 18.082], [4.804, 2.344, 18.768], [4.79, 6.157, 18.713], [4.81, 10.059, 18.719], [2.479, 4.223, 19.846], [2.469, 8.108, 19.882], [2.49, 0.407, 19.906], [0.652, 2.318, 20.616], [0.656, 6.14, 20.544], [0.663, 10.082, 20.556], [3.634, 2.336, 21.406], [3.668, 6.157, 21.31], [3.671, 10.053, 21.316]]}, "structure_relaxed_in_r2scan": {"lattice_angstrom": [[6.077, 0.0, 0.0], [0.0, 11.616, 0.0], [-0.377, 2.29, 38.748]], "species": ["Sn", "Sn", "Sn", "Sn", "Sn", "Sn", "Pd", "Pd", "Pd", "Pd", "Pd", "Pd", "Sn", "Sn", "Sn", "O", "O", "O", "O", "O", "O", "O", "O", "Ga", "Ga", "Ga", "Ga", "Ga", "Ga", "Ga", "Ga", "O", "O", "O", "O", "O", "O", "O", "O", "Ga", "Ga", "Ga", "Ga", "Ga", "Ga", "Ga", "Ga", "O", "O", "O", "O", "O", "O", "O", "O", "O", "O", "O", "O", "O", "O", "O", "O", "Ga", "Ga", "Ga", "Ga", "Ga", "Ga", "Ga", "Ga", "O", "O", "O", "O", "O", "O", "O", "O", "Ga", "Ga", "Ga", "Ga", "Ga", "Ga", "Ga", "Ga", "O", "O", "O", "O", "O", "O", "O", "O", "O", "O", "O", "O", "O", "O", "O", "O", "Ga", "Ga", "Ga", "Ga", "Ga", "Ga", "Ga", "Ga", "O", "O", "O", "O", "O", "O", "O", "O", "Ga", "Ga", "Ga", "Ga", "Ga", "Ga", "Ga", "Ga", "O", "O", "O", "O", "O", "O", "O", "O", "O", "O", "O", "O", "O", "O", "O", "O", "Ga", "Ga", "Ga", "Ga", "Ga", "Ga", "Ga", "Ga", "O", "O", "O", "O", "O", "O", "O", "O", "Ga", "Ga", "Ga", "Ga", "Ga", "Ga", "Ga", "Ga", "O", "O", "O", "O", "O", "O", "O", "O", "Sn", "Sn", "Sn", "Pd", "Pd", "Pd", "Pd", "Pd", "Pd", "Sn", "Sn", "Sn", "Sn", "Sn", "Sn", "Pd", "Pd", "Pd", "Pd", "Pd", "Pd", "Sn", "Sn", "Sn", "Sn", "Sn", "Sn", "Pd", "Pd", "Pd", "Pd", "Pd", "Pd"], "cartesian_positions_angstrom": [[5.843, 5.828, -16.792], [5.796, 1.967, -16.694], [5.772, 9.731, -16.675], [2.086, 3.908, -15.529], [2.088, 7.765, -15.457], [2.029, 0.044, -15.404], [3.916, 5.819, -14.966], [3.873, 2.01, -14.877], [3.866, 9.693, -14.829], [0.76, 5.807, -14.234], [0.733, 9.671, -14.136], [0.756, 2.05, -14.138], [5.072, 7.703, -13.541], [5.053, 3.953, -13.494], [5.065, 0.064, -13.532], [4.528, 7.474, -11.025], [1.532, 1.664, -10.985], [4.515, 4.23, -10.996], [1.527, 7.494, -10.955], [1.528, 10.03, -10.96], [4.536, 1.679, -10.909], [1.53, 4.201, -10.927], [4.541, 10.007, -10.886], [0.022, 2.914, -10.78], [0.023, 8.776, -10.756], [3.013, 2.923, -10.71], [3.013, 8.766, -10.711], [1.514, 5.853, -10.073], [4.537, 5.857, -10.06], [1.518, 0.046, -10.07], [4.549, 0.042, -10.013], [6.06, 5.87, -9.02], [3.03, 5.874, -8.999], [0.01, 0.057, -8.992], [3.018, 0.058, -8.983], [-0.006, 2.923, -8.855], [-0.005, 8.716, -8.843], [3.033, 2.921, -8.815], [3.034, 8.716, -8.816], [1.503, 2.95, -7.811], [4.56, 8.757, -7.806], [4.562, 2.946, -7.811], [1.508, 8.752, -7.804], [6.068, 5.764, -7.058], [3.032, 5.757, -7.052], [-0.001, 11.569, -7.044], [3.03, 11.566, -7.043], [1.506, 4.562, -6.952], [4.555, 10.368, -6.948], [4.554, 4.559, -6.952], [1.512, 10.361, -6.937], [4.555, 7.154, -6.864], [1.509, 7.151, -6.863], [4.558, 1.346, -6.864], [1.51, 1.349, -6.861], [-0.002, 5.971, -5.033], [0.0, 0.165, -5.03], [3.037, 5.97, -5.036], [3.037, 0.164, -5.033], [0.0, 8.578, -4.931], [0.0, 2.77, -4.931], [3.038, 8.578, -4.931], [3.038, 2.77, -4.931], [1.519, 7.369, -4.864], [1.519, 1.561, -4.864], [4.557, 7.369, -4.864], [4.557, 1.561, -4.864], [0.0, 4.38, -4.054], [0.0, 10.188, -4.054], [3.038, 4.38, -4.054], [3.038, 10.188, -4.054], [1.519, 4.423, -3.02], [1.519, 10.231, -3.02], [4.557, 4.423, -3.02], [4.557, 10.231, -3.02], [1.519, 7.234, -2.931], [1.519, 1.426, -2.931], [4.557, 7.234, -2.931], [4.557, 1.426, -2.931], [3.038, 7.276, -1.897], [3.038, 1.469, -1.897], [0.0, 7.276, -1.897], [0.0, 1.469, -1.897], [1.519, 4.288, -1.087], [1.519, 10.096, -1.087], [4.557, 4.288, -1.087], [4.557, 10.096, -1.087], [3.038, 3.079, -1.02], [3.038, 8.886, -1.02], [0.0, 3.079, -1.02], [0.0, 8.886, -1.02], [3.038, 5.69, -0.913], [3.038, 11.498, -0.913], [0.0, 5.69, -0.913], [0.0, 11.498, -0.913], [1.519, 4.504, 0.913], [1.519, 10.312, 0.913], [4.557, 4.504, 0.913], [4.557, 10.312, 0.913], [1.519, 7.116, 1.02], [1.519, 1.308, 1.02], [4.557, 7.116, 1.02], [4.557, 1.308, 1.02], [3.038, 5.907, 1.087], [3.038, 0.099, 1.087], [0.0, 5.907, 1.087], [0.0, 0.099, 1.087], [1.519, 2.918, 1.897], [1.519, 8.726, 1.897], [4.557, 2.918, 1.897], [4.557, 8.726, 1.897], [3.038, 2.961, 2.931], [3.038, 8.769, 2.931], [0.0, 2.961, 2.931], [0.0, 8.769, 2.931], [3.038, 5.772, 3.02], [3.038, 11.58, 3.02], [0.0, 5.772, 3.02], [0.0, 11.58, 3.02], [4.557, 5.814, 4.054], [4.557, 0.006, 4.054], [1.519, 5.814, 4.054], [1.519, 0.006, 4.054], [3.038, 2.826, 4.864], [3.038, 8.634, 4.864], [0.0, 2.826, 4.864], [0.0, 8.634, 4.864], [4.557, 1.616, 4.931], [4.557, 7.424, 4.931], [1.519, 1.616, 4.931], [1.519, 7.424, 4.931], [4.558, 4.222, 5.033], [4.558, 10.032, 5.037], [1.52, 4.221, 5.03], [1.521, 10.031, 5.033], [6.086, 3.039, 6.862], [3.037, 3.044, 6.864], [3.04, 8.85, 6.864], [6.087, 8.854, 6.862], [6.084, 5.643, 6.934], [3.04, 5.634, 6.948], [3.04, 11.446, 6.949], [6.088, 11.444, 6.95], [4.566, 4.438, 7.041], [1.519, 4.435, 7.042], [4.563, 10.248, 7.05], [1.527, 10.241, 7.056], [0.013, 7.251, 7.8], [3.031, 1.443, 7.809], [3.036, 7.247, 7.805], [6.09, 1.439, 7.812], [4.564, 7.287, 8.81], [4.558, 1.466, 8.816], [1.523, 7.287, 8.841], [1.524, 1.465, 8.856], [4.576, 4.327, 8.98], [1.507, 4.328, 8.99], [4.564, 10.134, 8.998], [1.535, 10.138, 9.02], [3.046, 4.344, 10.008], [3.058, 10.146, 10.058], [6.076, 4.348, 10.067], [6.08, 10.147, 10.071], [4.58, 7.238, 10.705], [4.584, 1.465, 10.71], [1.501, 7.228, 10.757], [1.485, 1.478, 10.78], [3.057, 5.992, 10.874], [6.062, 0.183, 10.926], [3.056, 2.703, 10.906], [6.067, 5.98, 10.956], [6.068, 8.506, 10.953], [3.077, 0.157, 11.01], [3.072, 8.53, 11.016], [6.058, 2.731, 10.983], [2.541, 4.221, 13.503], [2.566, 0.34, 13.455], [2.528, 8.207, 13.534], [0.781, 2.23, 14.092], [0.788, 6.226, 14.092], [0.771, 10.119, 14.199], [3.752, 6.208, 14.793], [3.729, 2.277, 14.848], [3.694, 10.097, 14.938], [5.581, 4.235, 15.365], [5.524, 8.147, 15.41], [5.522, 0.391, 15.5], [1.84, 6.172, 16.626], [1.804, 2.325, 16.664], [1.762, 10.074, 16.758], [3.642, 4.233, 17.266], [3.606, 8.167, 17.332], [3.604, 0.37, 17.392], [0.517, 4.274, 18.008], [0.495, 8.045, 17.99], [0.523, 0.441, 18.095], [4.795, 2.343, 18.839], [4.761, 6.18, 18.772], [4.855, 10.05, 18.823], [2.443, 4.237, 19.868], [2.375, 8.14, 19.878], [2.462, 0.401, 19.936], [0.638, 2.322, 20.703], [0.628, 6.132, 20.614], [0.659, 10.138, 20.711], [3.59, 2.34, 21.44], [3.623, 6.212, 21.319], [3.626, 10.03, 21.366]]}}, {"contact_face": "(001)", "contact_strains_percent": [3.1, -5.3], "area_angstrom2": 70.6, "formula": "Ga64O96Pd24Sn24", "electron_barrier_eV": 0.26, "hole_barrier_eV": 3.93, "interface_energy_J_per_m2": 1.52, "rough_electron_barriers_at_the_semiconductors_upper_and_lower_faces_from_the_field_in_its_middle_eV": [0.34, 0.17], "k_mesh": [6, 2, 1], "largest_force_eV_per_angstrom": 0.085, "relaxation_settled": true, "thickest_mixed_layer_angstrom": 0.0, "contact_atoms": 48, "contact_atoms_over_3.6_angstrom_from_the_semiconductors": 36, "structure_from_the_learned_potential": {"lattice_angstrom": [[0.0, 5.808, 0.0], [-12.153, 0.0, 0.0], [1.51, -0.266, 38.654]], "species": ["Sn", "Sn", "Sn", "Pd", "Pd", "Pd", "Pd", "Pd", "Pd", "Sn", "Sn", "Sn", "O", "O", "O", "O", "O", "O", "O", "O", "Ga", "Ga", "Ga", "Ga", "Ga", "Ga", "Ga", "Ga", "O", "O", "O", "O", "O", "O", "O", "O", "Ga", "Ga", "Ga", "Ga", "Ga", "Ga", "Ga", "Ga", "O", "O", "O", "O", "O", "O", "O", "O", "O", "O", "O", "O", "O", "O", "O", "O", "Ga", "Ga", "Ga", "Ga", "Ga", "Ga", "Ga", "Ga", "O", "O", "O", "O", "O", "O", "O", "O", "Ga", "Ga", "Ga", "Ga", "Ga", "Ga", "Ga", "Ga", "O", "O", "O", "O", "O", "O", "O", "O", "O", "O", "O", "O", "O", "O", "O", "O", "Ga", "Ga", "Ga", "Ga", "Ga", "Ga", "Ga", "Ga", "O", "O", "O", "O", "O", "O", "O", "O", "Ga", "Ga", "Ga", "Ga", "Ga", "Ga", "Ga", "Ga", "O", "O", "O", "O", "O", "O", "O", "O", "O", "O", "O", "O", "O", "O", "O", "O", "Ga", "Ga", "Ga", "Ga", "Ga", "Ga", "Ga", "Ga", "O", "O", "O", "O", "O", "O", "O", "O", "Ga", "Ga", "Ga", "Ga", "Ga", "Ga", "Ga", "Ga", "O", "O", "O", "O", "O", "O", "O", "O", "Sn", "Sn", "Sn", "Pd", "Pd", "Pd", "Pd", "Pd", "Pd", "Sn", "Sn", "Sn", "Sn", "Sn", "Sn", "Pd", "Pd", "Pd", "Pd", "Pd", "Pd", "Sn", "Sn", "Sn", "Sn", "Sn", "Sn", "Pd", "Pd", "Pd", "Pd", "Pd", "Pd", "Sn", "Sn", "Sn"], "cartesian_positions_angstrom": [[-4.582, 2.274, -15.365], [-0.538, 2.26, -15.256], [-8.625, 2.259, -15.248], [-2.574, 3.952, -14.754], [-6.588, 3.952, -14.745], [-10.66, 3.948, -14.669], [-2.618, 1.017, -14.081], [-6.543, 1.016, -14.075], [-10.662, 1.024, -13.993], [-8.582, 5.181, -13.496], [-0.587, 5.176, -13.49], [-4.577, 5.085, -13.407], [-10.632, 1.616, -11.044], [-4.559, 4.283, -11.101], [-1.517, 1.664, -11.03], [-7.596, 1.658, -11.03], [-4.558, 1.732, -11.021], [-1.493, 4.201, -11.02], [-7.621, 4.196, -11.013], [-10.632, 4.144, -10.97], [-3.01, 2.927, -10.76], [-6.107, 2.925, -10.757], [-12.134, 2.879, -10.727], [-9.132, 2.878, -10.725], [-10.632, -0.008, -10.085], [-7.6, 0.03, -10.077], [-1.512, 0.035, -10.078], [-4.556, 0.095, -10.074], [0.002, 0.045, -9.047], [-9.115, 0.044, -9.046], [-3.038, 0.059, -9.058], [-6.073, 0.058, -9.057], [-3.041, 2.937, -8.88], [-6.072, 2.935, -8.878], [-0.002, 2.89, -8.849], [-9.113, 2.888, -8.847], [-1.526, 2.943, -7.813], [-4.556, 2.951, -7.818], [-7.588, 2.943, -7.812], [-10.634, 2.935, -7.803], [0.001, 5.762, -7.054], [-9.115, 5.761, -7.054], [-3.038, 5.769, -7.051], [-6.076, 5.769, -7.051], [-1.523, 4.568, -7.005], [-4.557, 4.572, -7.004], [-7.59, 4.567, -7.004], [-10.633, 4.561, -6.999], [-4.556, 1.349, -6.909], [-1.528, 1.342, -6.902], [-7.585, 1.342, -6.9], [-10.633, 1.334, -6.891], [-3.042, 0.156, -5.068], [-0.004, 0.154, -5.07], [-9.11, 0.154, -5.07], [-6.072, 0.156, -5.068], [-3.038, 2.77, -4.931], [0.0, 2.77, -4.931], [-9.115, 2.77, -4.931], [-6.076, 2.77, -4.931], [-1.519, 1.561, -4.864], [-10.634, 1.561, -4.864], [-7.596, 1.561, -4.864], [-4.557, 1.561, -4.864], [-3.038, 4.38, -4.054], [0.0, 4.38, -4.054], [-9.115, 4.38, -4.054], [-6.076, 4.38, -4.054], [-1.519, 4.423, -3.02], [-10.634, 4.423, -3.02], [-7.596, 4.423, -3.02], [-4.557, 4.423, -3.02], [-1.519, 1.426, -2.931], [-10.634, 1.426, -2.931], [-7.596, 1.426, -2.931], [-4.557, 1.426, -2.931], [0.0, 1.469, -1.897], [-9.115, 1.469, -1.897], [-6.076, 1.469, -1.897], [-3.038, 1.469, -1.897], [-1.519, 4.288, -1.087], [-10.634, 4.288, -1.087], [-7.596, 4.288, -1.087], [-4.557, 4.288, -1.087], [0.0, 3.079, -1.02], [-9.115, 3.079, -1.02], [-6.076, 3.079, -1.02], [-3.038, 3.079, -1.02], [0.0, 5.69, -0.913], [-9.115, 5.69, -0.913], [-6.076, 5.69, -0.913], [-3.038, 5.69, -0.913], [-1.519, 4.504, 0.913], [-10.634, 4.504, 0.913], [-7.596, 4.504, 0.913], [-4.557, 4.504, 0.913], [-1.519, 1.308, 1.02], [-10.634, 1.308, 1.02], [-7.596, 1.308, 1.02], [-4.557, 1.308, 1.02], [0.0, 0.099, 1.087], [-9.115, 0.099, 1.087], [-6.076, 0.099, 1.087], [-3.038, 0.099, 1.087], [-1.519, 2.918, 1.897], [-10.634, 2.918, 1.897], [-7.596, 2.918, 1.897], [-4.557, 2.918, 1.897], [0.0, 2.961, 2.931], [-9.115, 2.961, 2.931], [-6.076, 2.961, 2.931], [-3.038, 2.961, 2.931], [0.0, 5.772, 3.02], [-9.115, 5.772, 3.02], [-6.076, 5.772, 3.02], [-3.038, 5.772, 3.02], [-10.634, 0.006, 4.054], [-7.596, 0.006, 4.054], [-4.557, 0.006, 4.054], [-1.519, 0.006, 4.054], [0.0, 2.826, 4.864], [-9.115, 2.826, 4.864], [-6.076, 2.826, 4.864], [-3.038, 2.826, 4.864], [-10.634, 1.616, 4.931], [-7.596, 1.616, 4.931], [-4.557, 1.616, 4.931], [-1.519, 1.616, 4.931], [-10.626, 4.233, 5.071], [-7.602, 4.234, 5.072], [-4.565, 4.232, 5.068], [-1.512, 4.232, 5.067], [-9.114, 3.041, 6.904], [-12.142, 3.044, 6.895], [-3.039, 3.046, 6.885], [-6.087, 3.043, 6.896], [-3.04, 5.622, 6.984], [-12.139, 5.624, 7.009], [-6.092, 5.624, 7.011], [-9.114, 5.629, 7.034], [-4.563, 4.43, 7.051], [-1.517, 4.431, 7.051], [-10.63, 4.425, 7.06], [-7.601, 4.424, 7.06], [-3.038, 1.441, 7.786], [-12.139, 1.445, 7.809], [-6.088, 1.445, 7.811], [-9.112, 1.451, 7.836], [-4.557, 1.463, 8.831], [-1.517, 1.461, 8.828], [-7.595, 1.497, 8.889], [-10.632, 1.495, 8.885], [-4.563, 4.313, 9.032], [-1.516, 4.314, 9.03], [-10.627, 4.317, 9.068], [-7.604, 4.316, 9.071], [-3.038, 4.308, 10.06], [-0.009, 4.336, 10.076], [-6.069, 4.338, 10.079], [-9.116, 4.387, 10.102], [-4.526, 1.392, 10.705], [-1.546, 1.394, 10.702], [-7.558, 1.417, 10.769], [-10.674, 1.417, 10.764], [-9.115, 0.221, 11.016], [-6.058, 0.168, 10.996], [-12.169, 0.165, 10.995], [-3.035, 0.133, 10.986], [-3.038, 2.671, 10.968], [-0.036, 2.709, 11.036], [-6.043, 2.712, 11.045], [-9.121, 2.772, 11.13], [-9.14, 2.725, 13.517], [-0.98, 2.669, 13.651], [-5.159, 2.674, 13.64], [-3.072, 1.03, 14.172], [-11.094, 1.018, 14.236], [-7.19, 1.017, 14.238], [-11.136, 3.885, 14.882], [-7.151, 3.885, 14.884], [-3.07, 3.9, 14.817], [-1.028, 5.58, 15.396], [-5.109, 5.579, 15.402], [-9.144, 5.568, 15.521], [-11.15, 2.033, 16.78], [-3.07, 2.052, 16.718], [-7.138, 2.032, 16.781], [-1.027, 3.756, 17.361], [-5.113, 3.757, 17.366], [-9.144, 3.75, 17.451], [-1.052, 0.828, 18.065], [-5.083, 0.829, 18.068], [-9.144, 0.828, 18.152], [-11.187, 4.928, 18.807], [-3.068, 4.907, 18.739], [-7.104, 4.93, 18.812], [-1.027, 2.656, 20.0], [-5.118, 2.657, 20.003], [-9.146, 2.68, 20.064], [-11.159, 0.948, 20.747], [-3.072, 0.948, 20.66], [-7.135, 0.948, 20.753], [-11.185, 3.827, 21.446], [-3.072, 3.83, 21.355], [-7.112, 3.826, 21.453], [-1.063, 5.548, 22.023], [-5.079, 5.547, 22.029], [-9.149, 5.539, 22.107]]}, "structure_relaxed_in_r2scan": {"lattice_angstrom": [[0.0, 5.808, 0.0], [-12.153, 0.0, 0.0], [1.511, -0.342, 38.921]], "species": ["Sn", "Sn", "Sn", "Pd", "Pd", "Pd", "Pd", "Pd", "Pd", "Sn", "Sn", "Sn", "O", "O", "O", "O", "O", "O", "O", "O", "Ga", "Ga", "Ga", "Ga", "Ga", "Ga", "Ga", "Ga", "O", "O", "O", "O", "O", "O", "O", "O", "Ga", "Ga", "Ga", "Ga", "Ga", "Ga", "Ga", "Ga", "O", "O", "O", "O", "O", "O", "O", "O", "O", "O", "O", "O", "O", "O", "O", "O", "Ga", "Ga", "Ga", "Ga", "Ga", "Ga", "Ga", "Ga", "O", "O", "O", "O", "O", "O", "O", "O", "Ga", "Ga", "Ga", "Ga", "Ga", "Ga", "Ga", "Ga", "O", "O", "O", "O", "O", "O", "O", "O", "O", "O", "O", "O", "O", "O", "O", "O", "Ga", "Ga", "Ga", "Ga", "Ga", "Ga", "Ga", "Ga", "O", "O", "O", "O", "O", "O", "O", "O", "Ga", "Ga", "Ga", "Ga", "Ga", "Ga", "Ga", "Ga", "O", "O", "O", "O", "O", "O", "O", "O", "O", "O", "O", "O", "O", "O", "O", "O", "Ga", "Ga", "Ga", "Ga", "Ga", "Ga", "Ga", "Ga", "O", "O", "O", "O", "O", "O", "O", "O", "Ga", "Ga", "Ga", "Ga", "Ga", "Ga", "Ga", "Ga", "O", "O", "O", "O", "O", "O", "O", "O", "Sn", "Sn", "Sn", "Pd", "Pd", "Pd", "Pd", "Pd", "Pd", "Sn", "Sn", "Sn", "Sn", "Sn", "Sn", "Pd", "Pd", "Pd", "Pd", "Pd", "Pd", "Sn", "Sn", "Sn", "Sn", "Sn", "Sn", "Pd", "Pd", "Pd", "Pd", "Pd", "Pd", "Sn", "Sn", "Sn"], "cartesian_positions_angstrom": [[-4.582, 2.326, -15.49], [-0.532, 2.339, -15.436], [-8.63, 2.339, -15.432], [-2.578, 4.026, -14.84], [-6.584, 4.025, -14.834], [-10.659, 3.998, -14.709], [-2.57, 1.055, -14.272], [-6.593, 1.056, -14.268], [-10.659, 1.054, -14.233], [-8.596, 5.193, -13.539], [-0.569, 5.192, -13.541], [-4.58, 5.185, -13.552], [-10.634, 1.643, -10.982], [-4.557, 4.22, -10.982], [-1.518, 1.665, -10.97], [-7.596, 1.663, -10.971], [-4.557, 1.689, -10.965], [-1.516, 4.185, -10.931], [-7.598, 4.182, -10.928], [-10.634, 4.158, -10.898], [-3.028, 2.917, -10.733], [-6.087, 2.916, -10.733], [-12.142, 2.898, -10.711], [-9.124, 2.898, -10.711], [-10.634, 0.015, -10.067], [-7.599, 0.032, -10.058], [-1.516, 0.033, -10.057], [-4.557, 0.054, -10.054], [0.002, 0.046, -9.004], [-9.116, 0.046, -9.005], [-3.038, 0.054, -9.008], [-6.076, 0.054, -9.008], [-3.042, 2.918, -8.831], [-6.073, 2.917, -8.83], [-0.002, 2.894, -8.814], [-9.113, 2.893, -8.813], [-1.524, 2.944, -7.801], [-4.557, 2.946, -7.802], [-7.59, 2.944, -7.801], [-10.634, 2.941, -7.796], [0.001, 5.758, -7.052], [-9.115, 5.758, -7.052], [-3.038, 5.76, -7.049], [-6.077, 5.76, -7.049], [-1.521, 4.559, -6.952], [-4.557, 4.561, -6.953], [-7.594, 4.559, -6.952], [-10.634, 4.556, -6.949], [-4.557, 1.342, -6.868], [-1.524, 1.34, -6.866], [-7.591, 1.34, -6.865], [-10.634, 1.337, -6.862], [-3.04, 0.163, -5.038], [-0.002, 0.162, -5.038], [-9.113, 0.162, -5.038], [-6.075, 0.163, -5.038], [-3.038, 2.77, -4.931], [0.0, 2.77, -4.931], [-9.115, 2.77, -4.931], [-6.076, 2.77, -4.931], [-1.519, 1.561, -4.864], [-10.634, 1.561, -4.864], [-7.596, 1.561, -4.864], [-4.557, 1.561, -4.864], [-3.038, 4.38, -4.054], [0.0, 4.38, -4.054], [-9.115, 4.38, -4.054], [-6.076, 4.38, -4.054], [-1.519, 4.423, -3.02], [-10.634, 4.423, -3.02], [-7.596, 4.423, -3.02], [-4.557, 4.423, -3.02], [-1.519, 1.426, -2.931], [-10.634, 1.426, -2.931], [-7.596, 1.426, -2.931], [-4.557, 1.426, -2.931], [0.0, 1.469, -1.897], [-9.115, 1.469, -1.897], [-6.076, 1.469, -1.897], [-3.038, 1.469, -1.897], [-1.519, 4.288, -1.087], [-10.634, 4.288, -1.087], [-7.596, 4.288, -1.087], [-4.557, 4.288, -1.087], [0.0, 3.079, -1.02], [-9.115, 3.079, -1.02], [-6.076, 3.079, -1.02], [-3.038, 3.079, -1.02], [0.0, 5.69, -0.913], [-9.115, 5.69, -0.913], [-6.076, 5.69, -0.913], [-3.038, 5.69, -0.913], [-1.519, 4.504, 0.913], [-10.634, 4.504, 0.913], [-7.596, 4.504, 0.913], [-4.557, 4.504, 0.913], [-1.519, 1.308, 1.02], [-10.634, 1.308, 1.02], [-7.596, 1.308, 1.02], [-4.557, 1.308, 1.02], [0.0, 0.099, 1.087], [-9.115, 0.099, 1.087], [-6.076, 0.099, 1.087], [-3.038, 0.099, 1.087], [-1.519, 2.918, 1.897], [-10.634, 2.918, 1.897], [-7.596, 2.918, 1.897], [-4.557, 2.918, 1.897], [0.0, 2.961, 2.931], [-9.115, 2.961, 2.931], [-6.076, 2.961, 2.931], [-3.038, 2.961, 2.931], [0.0, 5.772, 3.02], [-9.115, 5.772, 3.02], [-6.076, 5.772, 3.02], [-3.038, 5.772, 3.02], [-10.634, 0.006, 4.054], [-7.596, 0.006, 4.054], [-4.557, 0.006, 4.054], [-1.519, 0.006, 4.054], [0.0, 2.826, 4.864], [-9.115, 2.826, 4.864], [-6.076, 2.826, 4.864], [-3.038, 2.826, 4.864], [-10.634, 1.616, 4.931], [-7.596, 1.616, 4.931], [-4.557, 1.616, 4.931], [-1.519, 1.616, 4.931], [-10.632, 4.223, 5.034], [-7.597, 4.223, 5.034], [-4.56, 4.223, 5.035], [-1.517, 4.222, 5.035], [-9.114, 3.044, 6.864], [-12.148, 3.044, 6.864], [-3.038, 3.043, 6.861], [-6.081, 3.044, 6.864], [-3.038, 5.636, 6.94], [-12.146, 5.636, 6.948], [-6.083, 5.636, 6.949], [-9.114, 5.637, 6.951], [-4.558, 4.437, 7.047], [-1.518, 4.437, 7.047], [-10.632, 4.434, 7.047], [-7.597, 4.433, 7.047], [-3.038, 1.44, 7.8], [-12.148, 1.442, 7.804], [-6.081, 1.442, 7.803], [-9.114, 1.442, 7.803], [-4.561, 1.46, 8.818], [-1.516, 1.458, 8.818], [-7.6, 1.486, 8.835], [-10.628, 1.484, 8.834], [-4.561, 4.327, 8.99], [-1.516, 4.326, 8.99], [-10.626, 4.331, 9.002], [-7.603, 4.331, 9.002], [-3.038, 4.326, 10.045], [-0.0, 4.342, 10.046], [-6.076, 4.344, 10.046], [-9.114, 4.37, 10.058], [-4.539, 1.406, 10.723], [-1.535, 1.407, 10.724], [-7.573, 1.416, 10.735], [-10.657, 1.415, 10.733], [-9.115, 0.206, 10.935], [-6.072, 0.171, 10.936], [-12.157, 0.168, 10.936], [-3.038, 0.15, 10.935], [-3.039, 2.683, 10.902], [0.005, 2.707, 10.944], [-6.081, 2.71, 10.95], [-9.115, 2.749, 11.031], [-9.143, 2.705, 13.53], [-1.007, 2.719, 13.588], [-5.135, 2.72, 13.583], [-3.073, 1.048, 14.274], [-11.136, 1.048, 14.28], [-7.153, 1.048, 14.279], [-11.134, 3.88, 14.848], [-7.157, 3.878, 14.851], [-3.071, 3.92, 14.769], [-1.024, 5.571, 15.459], [-5.118, 5.57, 15.464], [-9.144, 5.579, 15.53], [-11.173, 2.081, 16.827], [-3.069, 2.134, 16.764], [-7.118, 2.079, 16.83], [-1.022, 3.772, 17.507], [-5.118, 3.771, 17.509], [-9.145, 3.764, 17.53], [-1.08, 0.822, 18.013], [-5.057, 0.822, 18.016], [-9.147, 0.824, 18.08], [-11.178, 4.991, 18.909], [-3.069, 4.949, 18.88], [-7.114, 4.992, 18.911], [-1.033, 2.58, 20.037], [-5.108, 2.581, 20.039], [-9.145, 2.618, 20.068], [-11.134, 0.94, 20.937], [-3.071, 0.943, 20.863], [-7.158, 0.94, 20.941], [-11.191, 3.799, 21.45], [-3.07, 3.802, 21.423], [-7.102, 3.799, 21.453], [-1.048, 5.491, 22.105], [-5.092, 5.49, 22.11], [-9.147, 5.433, 22.189]]}}, {"contact_face": "(100)", "contact_strains_percent": [-1.4, -5.9], "area_angstrom2": 70.6, "formula": "Ga64O96Pd30Sn36", "electron_barrier_eV": 0.84, "hole_barrier_eV": 3.35, "interface_energy_J_per_m2": 1.58, "k_mesh": [4, 2, 1], "largest_force_eV_per_angstrom": 0.059, "relaxation_settled": true, "thickest_mixed_layer_angstrom": 0.0, "contact_atoms": 66, "contact_atoms_over_3.6_angstrom_from_the_semiconductors": 58, "structure_from_the_learned_potential": {"lattice_angstrom": [[6.077, 0.0, 0.0], [0.0, 11.616, 0.0], [-0.451, 0.362, 44.295]], "species": ["Sn", "Sn", "Sn", "Pd", "Pd", "Pd", "Pd", "Pd", "Pd", "Sn", "Sn", "Sn", "Sn", "Sn", "Sn", "O", "O", "O", "O", "O", "O", "O", "O", "Ga", "Ga", "Ga", "Ga", "Ga", "Ga", "Ga", "Ga", "O", "O", "O", "O", "O", "O", "O", "O", "Ga", "Ga", "Ga", "Ga", "Ga", "Ga", "Ga", "Ga", "O", "O", "O", "O", "O", "O", "O", "O", "O", "O", "O", "O", "O", "O", "O", "O", "Ga", "Ga", "Ga", "Ga", "Ga", "Ga", "Ga", "Ga", "O", "O", "O", "O", "O", "O", "O", "O", "Ga", "Ga", "Ga", "Ga", "Ga", "Ga", "Ga", "Ga", "O", "O", "O", "O", "O", "O", "O", "O", "O", "O", "O", "O", "O", "O", "O", "O", "Ga", "Ga", "Ga", "Ga", "Ga", "Ga", "Ga", "Ga", "O", "O", "O", "O", "O", "O", "O", "O", "Ga", "Ga", "Ga", "Ga", "Ga", "Ga", "Ga", "Ga", "O", "O", "O", "O", "O", "O", "O", "O", "O", "O", "O", "O", "O", "O", "O", "O", "Ga", "Ga", "Ga", "Ga", "Ga", "Ga", "Ga", "Ga", "O", "O", "O", "O", "O", "O", "O", "O", "Ga", "Ga", "Ga", "Ga", "Ga", "Ga", "Ga", "Ga", "O", "O", "O", "O", "O", "O", "O", "O", "Sn", "Sn", "Sn", "Sn", "Sn", "Sn", "Pd", "Pd", "Pd", "Pd", "Pd", "Pd", "Sn", "Sn", "Sn", "Sn", "Sn", "Sn", "Pd", "Pd", "Pd", "Pd", "Pd", "Pd", "Sn", "Sn", "Sn", "Sn", "Sn", "Sn", "Pd", "Pd", "Pd", "Pd", "Pd", "Pd", "Sn", "Sn", "Sn", "Sn", "Sn", "Sn", "Pd", "Pd", "Pd", "Pd", "Pd", "Pd", "Sn", "Sn", "Sn"], "cartesian_positions_angstrom": [[1.501, 2.983, -16.904], [1.534, 6.876, -16.85], [1.526, 10.709, -16.85], [5.105, 10.745, -15.775], [5.109, 6.848, -15.781], [5.094, 2.984, -15.805], [2.897, 4.898, -15.705], [2.895, 1.066, -15.707], [2.909, 8.796, -15.583], [0.373, 1.074, -14.395], [0.372, 4.896, -14.399], [0.345, 8.795, -14.349], [3.312, 10.795, -13.744], [3.317, 6.797, -13.749], [3.302, 2.983, -13.786], [4.576, 1.67, -11.02], [1.505, 1.673, -11.011], [4.556, 7.488, -11.021], [1.521, 7.488, -11.008], [4.575, 4.218, -10.995], [1.502, 4.214, -10.984], [4.554, 10.016, -10.998], [1.522, 10.017, -10.984], [3.033, 2.942, -10.767], [0.002, 2.942, -10.717], [0.005, 8.751, -10.724], [3.032, 8.751, -10.694], [4.561, 5.85, -10.077], [4.562, 0.049, -10.079], [1.518, 5.85, -10.076], [1.519, 0.05, -10.077], [3.042, 0.052, -9.04], [3.041, 5.877, -9.04], [6.077, 5.882, -9.033], [6.077, 0.051, -9.034], [3.04, 2.91, -8.863], [6.075, 2.909, -8.835], [-0.002, 8.722, -8.837], [3.04, 8.72, -8.822], [1.527, 2.944, -7.814], [4.55, 2.945, -7.811], [1.515, 8.755, -7.793], [4.562, 8.755, -7.788], [3.038, 5.765, -7.059], [3.039, 11.575, -7.058], [6.077, 5.761, -7.057], [0.0, 11.578, -7.057], [1.522, 4.565, -6.986], [4.556, 4.565, -6.983], [4.559, 10.377, -6.971], [1.519, 10.376, -6.974], [1.523, 1.346, -6.885], [4.555, 1.345, -6.884], [1.519, 7.151, -6.88], [4.558, 7.151, -6.879], [0.001, 5.963, -5.06], [0.001, 0.158, -5.059], [3.038, 5.964, -5.059], [3.038, 0.157, -5.058], [0.0, 8.578, -4.931], [0.0, 2.77, -4.931], [3.038, 8.578, -4.931], [3.038, 2.77, -4.931], [1.519, 7.369, -4.864], [1.519, 1.561, -4.864], [4.557, 7.369, -4.864], [4.557, 1.561, -4.864], [0.0, 4.38, -4.054], [0.0, 10.188, -4.054], [3.038, 4.38, -4.054], [3.038, 10.188, -4.054], [1.519, 4.423, -3.02], [1.519, 10.231, -3.02], [4.557, 4.423, -3.02], [4.557, 10.231, -3.02], [1.519, 7.234, -2.931], [1.519, 1.426, -2.931], [4.557, 7.234, -2.931], [4.557, 1.426, -2.931], [3.038, 7.276, -1.897], [3.038, 1.469, -1.897], [0.0, 7.276, -1.897], [0.0, 1.469, -1.897], [1.519, 4.288, -1.087], [1.519, 10.096, -1.087], [4.557, 4.288, -1.087], [4.557, 10.096, -1.087], [3.038, 3.079, -1.02], [3.038, 8.886, -1.02], [0.0, 3.079, -1.02], [0.0, 8.886, -1.02], [3.038, 5.69, -0.913], [3.038, 11.498, -0.913], [0.0, 5.69, -0.913], [0.0, 11.498, -0.913], [1.519, 4.504, 0.913], [1.519, 10.312, 0.913], [4.557, 4.504, 0.913], [4.557, 10.312, 0.913], [1.519, 7.116, 1.02], [1.519, 1.308, 1.02], [4.557, 7.116, 1.02], [4.557, 1.308, 1.02], [3.038, 5.907, 1.087], [3.038, 0.099, 1.087], [0.0, 5.907, 1.087], [0.0, 0.099, 1.087], [1.519, 2.918, 1.897], [1.519, 8.726, 1.897], [4.557, 2.918, 1.897], [4.557, 8.726, 1.897], [3.038, 2.961, 2.931], [3.038, 8.769, 2.931], [0.0, 2.961, 2.931], [0.0, 8.769, 2.931], [3.038, 5.772, 3.02], [3.038, 11.58, 3.02], [0.0, 5.772, 3.02], [0.0, 11.58, 3.02], [4.557, 5.814, 4.054], [4.557, 0.006, 4.054], [1.519, 5.814, 4.054], [1.519, 0.006, 4.054], [3.038, 2.826, 4.864], [3.038, 8.634, 4.864], [0.0, 2.826, 4.864], [0.0, 8.634, 4.864], [4.557, 1.616, 4.931], [4.557, 7.424, 4.931], [1.519, 1.616, 4.931], [1.519, 7.424, 4.931], [4.558, 4.229, 5.059], [4.558, 10.038, 5.06], [1.519, 4.228, 5.059], [1.519, 10.04, 5.061], [6.078, 8.851, 6.881], [3.038, 8.852, 6.879], [3.042, 3.041, 6.884], [6.074, 3.04, 6.886], [6.077, 5.626, 6.977], [3.037, 5.625, 6.974], [6.073, 11.437, 6.989], [3.041, 11.437, 6.986], [1.518, 4.426, 7.057], [1.518, 10.242, 7.058], [4.557, 4.428, 7.058], [4.556, 10.238, 7.059], [3.037, 7.248, 7.79], [0.008, 7.249, 7.795], [3.048, 1.443, 7.812], [6.072, 1.443, 7.815], [4.558, 7.28, 8.822], [1.524, 7.279, 8.838], [1.523, 1.475, 8.836], [4.558, 1.474, 8.863], [1.519, 4.335, 9.034], [1.519, 10.118, 9.034], [4.555, 4.332, 9.04], [4.555, 10.123, 9.041], [3.036, 4.338, 10.08], [0.002, 4.337, 10.079], [3.035, 10.153, 10.08], [6.078, 10.153, 10.079], [4.564, 7.253, 10.695], [1.515, 7.252, 10.726], [1.518, 1.447, 10.719], [4.563, 1.445, 10.766], [6.076, 5.986, 10.985], [3.044, 5.986, 10.997], [0.018, 0.172, 10.985], [3.022, 0.169, 10.994], [6.074, 8.514, 11.007], [3.04, 8.514, 11.022], [0.015, 2.713, 11.01], [3.02, 2.716, 11.02], [4.304, 1.415, 13.783], [4.301, 5.228, 13.736], [4.297, 9.228, 13.74], [1.193, 7.225, 14.348], [1.164, 11.126, 14.397], [1.164, 3.326, 14.395], [4.708, 7.227, 15.578], [4.722, 3.336, 15.701], [4.722, 11.119, 15.707], [2.521, 1.42, 15.808], [2.508, 9.177, 15.775], [2.512, 5.276, 15.772], [0.013, 5.309, 16.843], [0.009, 9.14, 16.847], [0.039, 1.419, 16.903], [3.01, 7.223, 17.647], [2.988, 11.088, 17.714], [2.992, 3.363, 17.712], [5.514, 7.219, 18.807], [5.521, 11.088, 18.828], [5.523, 3.365, 18.828], [1.668, 9.135, 18.982], [1.685, 1.42, 19.025], [1.669, 5.312, 18.984], [4.185, 9.149, 20.129], [4.204, 1.42, 20.142], [4.182, 5.295, 20.139], [1.11, 7.222, 20.915], [1.122, 11.081, 20.914], [1.121, 3.365, 20.921], [4.693, 7.228, 22.098], [4.694, 11.087, 22.086], [4.696, 3.356, 22.099], [2.474, 9.152, 22.195], [2.472, 1.41, 22.194], [2.473, 5.295, 22.206], [-0.024, 9.158, 23.378], [-0.033, 1.402, 23.371], [-0.034, 5.3, 23.38], [2.98, 7.23, 24.16], [2.982, 11.086, 24.148], [2.963, 3.346, 24.146], [5.5, 7.246, 25.313], [5.498, 11.072, 25.307], [5.484, 3.347, 25.269], [1.655, 9.162, 25.484], [1.645, 1.402, 25.464], [1.648, 5.292, 25.467], [4.155, 9.16, 26.638], [4.174, 1.404, 26.575], [4.178, 5.292, 26.577]]}, "structure_relaxed_in_r2scan": {"lattice_angstrom": [[6.077, 0.0, 0.0], [0.0, 11.616, 0.0], [-0.559, 0.376, 44.313]], "species": ["Sn", "Sn", "Sn", "Pd", "Pd", "Pd", "Pd", "Pd", "Pd", "Sn", "Sn", "Sn", "Sn", "Sn", "Sn", "O", "O", "O", "O", "O", "O", "O", "O", "Ga", "Ga", "Ga", "Ga", "Ga", "Ga", "Ga", "Ga", "O", "O", "O", "O", "O", "O", "O", "O", "Ga", "Ga", "Ga", "Ga", "Ga", "Ga", "Ga", "Ga", "O", "O", "O", "O", "O", "O", "O", "O", "O", "O", "O", "O", "O", "O", "O", "O", "Ga", "Ga", "Ga", "Ga", "Ga", "Ga", "Ga", "Ga", "O", "O", "O", "O", "O", "O", "O", "O", "Ga", "Ga", "Ga", "Ga", "Ga", "Ga", "Ga", "Ga", "O", "O", "O", "O", "O", "O", "O", "O", "O", "O", "O", "O", "O", "O", "O", "O", "Ga", "Ga", "Ga", "Ga", "Ga", "Ga", "Ga", "Ga", "O", "O", "O", "O", "O", "O", "O", "O", "Ga", "Ga", "Ga", "Ga", "Ga", "Ga", "Ga", "Ga", "O", "O", "O", "O", "O", "O", "O", "O", "O", "O", "O", "O", "O", "O", "O", "O", "Ga", "Ga", "Ga", "Ga", "Ga", "Ga", "Ga", "Ga", "O", "O", "O", "O", "O", "O", "O", "O", "Ga", "Ga", "Ga", "Ga", "Ga", "Ga", "Ga", "Ga", "O", "O", "O", "O", "O", "O", "O", "O", "Sn", "Sn", "Sn", "Sn", "Sn", "Sn", "Pd", "Pd", "Pd", "Pd", "Pd", "Pd", "Sn", "Sn", "Sn", "Sn", "Sn", "Sn", "Pd", "Pd", "Pd", "Pd", "Pd", "Pd", "Sn", "Sn", "Sn", "Sn", "Sn", "Sn", "Pd", "Pd", "Pd", "Pd", "Pd", "Pd", "Sn", "Sn", "Sn", "Sn", "Sn", "Sn", "Pd", "Pd", "Pd", "Pd", "Pd", "Pd", "Sn", "Sn", "Sn"], "cartesian_positions_angstrom": [[1.498, 2.977, -16.918], [1.515, 6.847, -16.881], [1.516, 10.719, -16.883], [5.116, 10.719, -15.781], [5.115, 6.853, -15.786], [5.127, 2.973, -15.779], [2.955, 4.887, -15.777], [2.954, 1.066, -15.777], [2.948, 8.782, -15.714], [0.398, 1.029, -14.334], [0.392, 4.922, -14.336], [0.371, 8.786, -14.296], [3.198, 10.766, -13.864], [3.208, 6.8, -13.859], [3.228, 2.978, -13.872], [4.574, 1.672, -10.979], [1.501, 1.674, -10.965], [4.55, 7.487, -10.974], [1.522, 7.49, -10.952], [4.575, 4.21, -10.955], [1.5, 4.208, -10.942], [4.549, 10.012, -10.955], [1.522, 10.009, -10.932], [3.034, 2.939, -10.783], [0.0, 2.938, -10.702], [0.0, 8.747, -10.736], [3.033, 8.747, -10.683], [4.56, 5.847, -10.066], [4.559, 0.046, -10.068], [1.516, 5.847, -10.061], [1.516, 0.046, -10.062], [3.04, 0.053, -9.011], [3.04, 5.868, -9.012], [6.074, 5.87, -9.005], [6.073, 0.051, -9.007], [3.039, 2.914, -8.857], [6.074, 2.912, -8.813], [-0.005, 8.725, -8.827], [3.039, 8.723, -8.8], [1.53, 2.945, -7.815], [4.544, 2.946, -7.811], [1.509, 8.755, -7.795], [4.564, 8.756, -7.788], [3.038, 5.762, -7.056], [3.037, 11.57, -7.054], [6.075, 5.755, -7.054], [-0.001, 11.575, -7.054], [1.522, 4.559, -6.961], [4.552, 4.559, -6.957], [4.558, 10.372, -6.946], [1.516, 10.372, -6.951], [1.523, 1.345, -6.869], [4.552, 1.345, -6.867], [1.516, 7.15, -6.864], [4.558, 7.149, -6.861], [0.0, 5.969, -5.04], [0.0, 0.164, -5.038], [3.037, 5.97, -5.039], [3.037, 0.163, -5.038], [0.0, 8.578, -4.931], [0.0, 2.77, -4.931], [3.038, 8.578, -4.931], [3.038, 2.77, -4.931], [1.519, 7.369, -4.864], [1.519, 1.561, -4.864], [4.557, 7.369, -4.864], [4.557, 1.561, -4.864], [0.0, 4.38, -4.054], [0.0, 10.188, -4.054], [3.038, 4.38, -4.054], [3.038, 10.188, -4.054], [1.519, 4.423, -3.02], [1.519, 10.231, -3.02], [4.557, 4.423, -3.02], [4.557, 10.231, -3.02], [1.519, 7.234, -2.931], [1.519, 1.426, -2.931], [4.557, 7.234, -2.931], [4.557, 1.426, -2.931], [3.038, 7.276, -1.897], [3.038, 1.469, -1.897], [0.0, 7.276, -1.897], [0.0, 1.469, -1.897], [1.519, 4.288, -1.087], [1.519, 10.096, -1.087], [4.557, 4.288, -1.087], [4.557, 10.096, -1.087], [3.038, 3.079, -1.02], [3.038, 8.886, -1.02], [0.0, 3.079, -1.02], [0.0, 8.886, -1.02], [3.038, 5.69, -0.913], [3.038, 11.498, -0.913], [0.0, 5.69, -0.913], [0.0, 11.498, -0.913], [1.519, 4.504, 0.913], [1.519, 10.312, 0.913], [4.557, 4.504, 0.913], [4.557, 10.312, 0.913], [1.519, 7.116, 1.02], [1.519, 1.308, 1.02], [4.557, 7.116, 1.02], [4.557, 1.308, 1.02], [3.038, 5.907, 1.087], [3.038, 0.099, 1.087], [0.0, 5.907, 1.087], [0.0, 0.099, 1.087], [1.519, 2.918, 1.897], [1.519, 8.726, 1.897], [4.557, 2.918, 1.897], [4.557, 8.726, 1.897], [3.038, 2.961, 2.931], [3.038, 8.769, 2.931], [0.0, 2.961, 2.931], [0.0, 8.769, 2.931], [3.038, 5.772, 3.02], [3.038, 11.58, 3.02], [0.0, 5.772, 3.02], [0.0, 11.58, 3.02], [4.557, 5.814, 4.054], [4.557, 0.006, 4.054], [1.519, 5.814, 4.054], [1.519, 0.006, 4.054], [3.038, 2.826, 4.864], [3.038, 8.634, 4.864], [0.0, 2.826, 4.864], [0.0, 8.634, 4.864], [4.557, 1.616, 4.931], [4.557, 7.424, 4.931], [1.519, 1.616, 4.931], [1.519, 7.424, 4.931], [4.559, 4.224, 5.037], [4.559, 10.032, 5.038], [1.52, 4.222, 5.038], [1.52, 10.034, 5.039], [6.081, 8.851, 6.864], [3.039, 8.852, 6.861], [3.045, 3.04, 6.867], [6.074, 3.04, 6.869], [6.082, 5.629, 6.95], [3.04, 5.629, 6.944], [6.075, 11.441, 6.96], [3.046, 11.441, 6.956], [1.522, 4.426, 7.053], [1.522, 10.246, 7.053], [4.56, 4.431, 7.054], [4.56, 10.238, 7.056], [3.035, 7.245, 7.788], [0.013, 7.245, 7.795], [3.054, 1.439, 7.81], [6.068, 1.44, 7.815], [4.559, 7.278, 8.799], [1.527, 7.275, 8.828], [1.525, 1.473, 8.812], [4.559, 1.471, 8.856], [1.526, 4.334, 9.006], [1.526, 10.13, 9.005], [4.559, 4.331, 9.01], [4.559, 10.132, 9.011], [3.041, 4.339, 10.067], [0.006, 4.338, 10.061], [3.04, 10.152, 10.066], [6.084, 10.153, 10.06], [4.568, 7.253, 10.682], [1.524, 7.253, 10.738], [1.523, 1.446, 10.701], [4.565, 1.445, 10.782], [6.078, 5.99, 10.932], [3.052, 5.989, 10.954], [0.023, 0.176, 10.941], [3.025, 0.174, 10.954], [6.078, 8.511, 10.952], [3.051, 8.512, 10.973], [0.022, 2.71, 10.964], [3.026, 2.712, 10.977], [4.42, 1.414, 13.865], [4.454, 5.243, 13.856], [4.442, 9.21, 13.849], [1.212, 7.223, 14.29], [1.192, 11.089, 14.334], [1.187, 3.364, 14.33], [4.716, 7.228, 15.704], [4.71, 3.327, 15.769], [4.71, 11.122, 15.77], [2.536, 1.42, 15.781], [2.547, 9.157, 15.783], [2.546, 5.291, 15.778], [0.071, 5.291, 16.877], [0.072, 9.161, 16.875], [0.088, 1.417, 16.914], [2.969, 7.223, 17.71], [2.946, 11.099, 17.736], [2.948, 3.354, 17.738], [5.503, 7.224, 18.849], [5.499, 11.086, 18.869], [5.502, 3.364, 18.873], [1.644, 9.147, 19.052], [1.649, 1.418, 19.088], [1.643, 5.302, 19.053], [4.151, 9.15, 20.153], [4.162, 1.42, 20.158], [4.149, 5.297, 20.156], [1.09, 7.226, 20.944], [1.091, 11.086, 20.945], [1.095, 3.364, 20.95], [4.653, 7.225, 22.08], [4.652, 11.093, 22.071], [4.656, 3.356, 22.078], [2.459, 9.161, 22.228], [2.457, 1.413, 22.228], [2.46, 5.293, 22.236], [-0.054, 9.16, 23.363], [-0.059, 1.406, 23.357], [-0.055, 5.3, 23.362], [2.96, 7.236, 24.154], [2.962, 11.089, 24.151], [2.95, 3.35, 24.148], [5.466, 7.238, 25.254], [5.467, 11.085, 25.253], [5.462, 3.352, 25.218], [1.608, 9.161, 25.459], [1.609, 1.407, 25.435], [1.612, 5.299, 25.439], [4.141, 9.163, 26.596], [4.162, 1.418, 26.57], [4.164, 5.286, 26.573]]}}, {"contact_face": "(010)", "contact_strains_percent": [-5.3, -5.9], "area_angstrom2": 35.3, "formula": "Ga32O48Pd16Sn16", "electron_barrier_eV": 0.62, "hole_barrier_eV": 3.56, "interface_energy_J_per_m2": 1.63, "k_mesh": [6, 4, 1], "largest_force_eV_per_angstrom": 0.099, "relaxation_settled": true, "thickest_mixed_layer_angstrom": 0.0, "contact_atoms": 32, "contact_atoms_over_3.6_angstrom_from_the_semiconductors": 24, "structure_from_the_learned_potential": {"lattice_angstrom": [[0.0, 5.808, 0.0], [-6.077, 0.0, 0.0], [2.495, 1.054, 42.604]], "species": ["Sn", "Sn", "Pd", "Pd", "Pd", "Pd", "Sn", "Sn", "O", "O", "O", "O", "Ga", "Ga", "Ga", "Ga", "O", "O", "O", "O", "Ga", "Ga", "Ga", "Ga", "O", "O", "O", "O", "O", "O", "O", "O", "Ga", "Ga", "Ga", "Ga", "O", "O", "O", "O", "Ga", "Ga", "Ga", "Ga", "O", "O", "O", "O", "O", "O", "O", "O", "Ga", "Ga", "Ga", "Ga", "O", "O", "O", "O", "Ga", "Ga", "Ga", "Ga", "O", "O", "O", "O", "O", "O", "O", "O", "Ga", "Ga", "Ga", "Ga", "O", "O", "O", "O", "Ga", "Ga", "Ga", "Ga", "O", "O", "O", "O", "Sn", "Sn", "Pd", "Pd", "Pd", "Pd", "Sn", "Sn", "Pd", "Pd", "Sn", "Sn", "Sn", "Sn", "Pd", "Pd", "Pd", "Pd", "Sn", "Sn", "Sn", "Sn", "Pd", "Pd"], "cartesian_positions_angstrom": [[-5.813, 2.724, -15.931], [-4.171, 5.655, -15.929], [-1.574, 4.68, -15.997], [-2.321, 1.771, -15.955], [-5.399, 4.432, -13.922], [-4.618, 1.529, -13.873], [-2.818, 3.582, -13.866], [-1.1, 0.683, -13.749], [-4.554, 1.672, -11.065], [-1.508, 1.669, -11.019], [-4.575, 4.213, -10.995], [-1.511, 4.21, -10.963], [-3.04, 2.948, -10.745], [-6.074, 2.944, -10.727], [-4.559, 0.051, -10.096], [-1.514, 0.045, -10.055], [-3.047, 0.067, -9.046], [-6.064, 0.073, -9.038], [-3.043, 2.903, -8.858], [-6.073, 2.902, -8.848], [-1.522, 2.942, -7.813], [-4.556, 2.944, -7.803], [-3.04, 5.768, -7.056], [0.002, 5.766, -7.055], [-1.52, 4.569, -7.004], [-4.556, 4.565, -6.986], [-1.52, 1.344, -6.891], [-4.555, 1.344, -6.884], [-3.036, 0.155, -5.063], [-0.001, 0.155, -5.065], [-3.038, 2.77, -4.931], [0.0, 2.77, -4.931], [-1.519, 1.561, -4.864], [-4.557, 1.561, -4.864], [-3.038, 4.38, -4.054], [0.0, 4.38, -4.054], [-1.519, 4.423, -3.02], [-4.557, 4.423, -3.02], [-1.519, 1.426, -2.931], [-4.557, 1.426, -2.931], [0.0, 1.469, -1.897], [-3.038, 1.469, -1.897], [-1.519, 4.288, -1.087], [-4.557, 4.288, -1.087], [0.0, 3.079, -1.02], [-3.038, 3.079, -1.02], [0.0, 5.69, -0.913], [-3.038, 5.69, -0.913], [-1.519, 4.504, 0.913], [-4.557, 4.504, 0.913], [-1.519, 1.308, 1.02], [-4.557, 1.308, 1.02], [0.0, 0.099, 1.087], [-3.038, 0.099, 1.087], [-1.519, 2.918, 1.897], [-4.557, 2.918, 1.897], [0.0, 2.961, 2.931], [-3.038, 2.961, 2.931], [0.0, 5.772, 3.02], [-3.038, 5.772, 3.02], [-4.557, 0.006, 4.054], [-1.519, 0.006, 4.054], [0.0, 2.826, 4.864], [-3.038, 2.826, 4.864], [-4.557, 1.616, 4.931], [-1.519, 1.616, 4.931], [-4.556, 4.232, 5.066], [-1.521, 4.232, 5.064], [-0.002, 3.042, 6.886], [-3.036, 3.042, 6.892], [-0.002, 5.63, 6.992], [-3.038, 5.626, 7.01], [-4.561, 4.429, 7.054], [-1.518, 4.428, 7.056], [-0.0, 1.444, 7.807], [-3.034, 1.447, 7.816], [-4.56, 1.486, 8.851], [-1.514, 1.484, 8.861], [-4.569, 4.309, 9.037], [-1.509, 4.315, 9.046], [-3.042, 4.346, 10.055], [-6.073, 4.336, 10.096], [-4.56, 1.443, 10.732], [-1.519, 1.44, 10.749], [-3.048, 0.18, 10.963], [-6.058, 0.174, 10.99], [-3.05, 2.724, 11.024], [-6.078, 2.717, 11.071], [-3.34, 3.672, 13.719], [-1.63, 0.784, 13.847], [-5.901, 2.826, 13.833], [-5.119, -0.079, 13.893], [-2.124, 2.588, 15.937], [-2.876, 5.489, 15.976], [-0.279, 4.511, 15.895], [-4.71, 1.639, 15.897], [-5.155, -0.093, 18.048], [-5.915, 2.81, 18.063], [-1.679, 0.878, 18.08], [-3.311, 3.774, 18.084], [-0.271, 4.545, 20.206], [-4.72, 1.637, 20.209], [-2.884, -0.295, 20.222], [-2.106, 2.608, 20.224], [-5.145, -0.099, 22.354], [-5.924, 2.805, 22.355], [-1.683, 0.871, 22.368], [-3.309, 3.777, 22.367], [-0.276, 4.536, 24.498], [-4.717, 1.64, 24.496], [-2.874, -0.301, 24.523], [-2.115, 2.602, 24.514]]}, "structure_relaxed_in_r2scan": {"lattice_angstrom": [[0.0, 5.808, 0.0], [-6.077, 0.0, 0.0], [2.51, 1.185, 42.803]], "species": ["Sn", "Sn", "Pd", "Pd", "Pd", "Pd", "Sn", "Sn", "O", "O", "O", "O", "Ga", "Ga", "Ga", "Ga", "O", "O", "O", "O", "Ga", "Ga", "Ga", "Ga", "O", "O", "O", "O", "O", "O", "O", "O", "Ga", "Ga", "Ga", "Ga", "O", "O", "O", "O", "Ga", "Ga", "Ga", "Ga", "O", "O", "O", "O", "O", "O", "O", "O", "Ga", "Ga", "Ga", "Ga", "O", "O", "O", "O", "Ga", "Ga", "Ga", "Ga", "O", "O", "O", "O", "O", "O", "O", "O", "Ga", "Ga", "Ga", "Ga", "O", "O", "O", "O", "Ga", "Ga", "Ga", "Ga", "O", "O", "O", "O", "Sn", "Sn", "Pd", "Pd", "Pd", "Pd", "Sn", "Sn", "Pd", "Pd", "Sn", "Sn", "Sn", "Sn", "Pd", "Pd", "Pd", "Pd", "Sn", "Sn", "Sn", "Sn", "Pd", "Pd"], "cartesian_positions_angstrom": [[-5.836, 2.698, -16.091], [-4.164, 5.616, -16.083], [-1.633, 4.624, -16.14], [-2.295, 1.727, -16.136], [-5.404, 4.405, -14.101], [-4.641, 1.504, -14.074], [-2.822, 3.524, -13.919], [-1.126, 0.631, -13.87], [-4.561, 1.681, -11.004], [-1.504, 1.682, -10.948], [-4.575, 4.216, -10.952], [-1.499, 4.212, -10.915], [-3.035, 2.953, -10.751], [-6.07, 2.947, -10.702], [-4.559, 0.055, -10.076], [-1.512, 0.049, -10.04], [-3.046, 0.064, -9.011], [-6.064, 0.07, -8.998], [-3.042, 2.917, -8.84], [-6.067, 2.914, -8.811], [-1.523, 2.948, -7.81], [-4.547, 2.95, -7.794], [-3.037, 5.766, -7.053], [0.004, 5.762, -7.051], [-1.519, 4.565, -6.962], [-4.552, 4.563, -6.944], [-1.52, 1.346, -6.869], [-4.551, 1.345, -6.862], [-3.036, 0.164, -5.036], [-0.001, 0.163, -5.039], [-3.038, 2.77, -4.931], [0.0, 2.77, -4.931], [-1.519, 1.561, -4.864], [-4.557, 1.561, -4.864], [-3.038, 4.38, -4.054], [0.0, 4.38, -4.054], [-1.519, 4.423, -3.02], [-4.557, 4.423, -3.02], [-1.519, 1.426, -2.931], [-4.557, 1.426, -2.931], [0.0, 1.469, -1.897], [-3.038, 1.469, -1.897], [-1.519, 4.288, -1.087], [-4.557, 4.288, -1.087], [0.0, 3.079, -1.02], [-3.038, 3.079, -1.02], [0.0, 5.69, -0.913], [-3.038, 5.69, -0.913], [-1.519, 4.504, 0.913], [-4.557, 4.504, 0.913], [-1.519, 1.308, 1.02], [-4.557, 1.308, 1.02], [0.0, 0.099, 1.087], [-3.038, 0.099, 1.087], [-1.519, 2.918, 1.897], [-4.557, 2.918, 1.897], [0.0, 2.961, 2.931], [-3.038, 2.961, 2.931], [0.0, 5.772, 3.02], [-3.038, 5.772, 3.02], [-4.557, 0.006, 4.054], [-1.519, 0.006, 4.054], [0.0, 2.826, 4.864], [-3.038, 2.826, 4.864], [-4.557, 1.616, 4.931], [-1.519, 1.616, 4.931], [-4.555, 4.223, 5.038], [-1.521, 4.222, 5.034], [-0.003, 3.042, 6.86], [-3.033, 3.04, 6.867], [-0.002, 5.631, 6.941], [-3.034, 5.63, 6.961], [-4.558, 4.432, 7.046], [-1.516, 4.428, 7.049], [-0.006, 1.436, 7.791], [-3.028, 1.439, 7.808], [-4.562, 1.471, 8.807], [-1.51, 1.468, 8.839], [-4.566, 4.312, 8.991], [-1.506, 4.319, 9.006], [-3.041, 4.334, 10.03], [-6.069, 4.325, 10.068], [-4.559, 1.435, 10.696], [-1.517, 1.428, 10.751], [-3.056, 0.171, 10.905], [-6.05, 0.164, 10.94], [-3.048, 2.703, 10.944], [-6.066, 2.702, 11.003], [-3.342, 3.684, 13.805], [-1.648, 0.79, 13.856], [-5.899, 2.807, 13.988], [-5.143, -0.093, 14.019], [-2.169, 2.581, 16.059], [-2.839, 5.493, 16.068], [-0.304, 4.501, 16.001], [-4.71, 1.612, 16.008], [-5.156, -0.09, 18.125], [-5.927, 2.817, 18.138], [-1.666, 0.876, 18.21], [-3.337, 3.783, 18.2], [-0.29, 4.562, 20.263], [-4.704, 1.648, 20.256], [-2.861, -0.297, 20.341], [-2.141, 2.617, 20.336], [-5.174, -0.025, 22.377], [-5.891, 2.87, 22.381], [-1.666, 0.926, 22.454], [-3.328, 3.839, 22.461], [-0.29, 4.611, 24.513], [-4.698, 1.704, 24.521], [-2.877, -0.229, 24.592], [-2.108, 2.672, 24.58]]}}], "notes_on_the_results": {"notes": ["at electron barriers under 0.31 eV the Fermi level is inside r²SCAN's own conduction band, whose electrons may hold the barrier up", "the search could add or remove atoms at the chemical potentials given, as if from a reservoir, and the interface energy includes what that gained; had the two crystals been their only source, with pure elements left over, the same cells would give 1.69 J/m², or less if those elements reacted in turn", "the valence edge is the highest level on the k-mesh, without spin–orbit coupling, so the gap and the hole barrier may be a little over this method's converged values"]}, "run_times": ["structure search with the learned potential PET-MAD, 4 runs (112 to 226 atoms): 839 to 1,751 s each on 16 vCPUs (AMD EPYC).", "r²SCAN relaxation, 4 runs (112 to 226 atoms): 178 to 732 s each on 16 vCPUs (AMD EPYC, Intel Xeon).", "r²SCAN single point (208 atoms): 1,059 s on 16 vCPUs (Intel Xeon).", "r²SCAN single point, 3 runs (112 to 226 atoms): 197 to 649 s each on 16 vCPUs (AMD EPYC, Intel Xeon)."]}